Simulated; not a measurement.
{"formula": "CaPd3As2", "space_group": "C2/m", "property": "relaxed structure and formation energy", "method": {"name": "r²SCAN", "program": "dft", "known_error": "On compounds other than oxides and halides in our tests, it missed measured formation enthalpies by 0.06 eV per atom and volumes by 1.6% on average. Its competing phases and elements may have used any of our builds. Put on one zero, their energies agreed within 0.13 meV per atom in nine of ten, but about one magnetic run in fifty ended in another state."}, "notes": ["A learned potential took the relaxation's first steps, and DFT finished it. No distortion of lower symmetry was looked for, except any that an order of spins or orbitals brings, so the crystal may be unstable against one.", "The hull is built from a list of measured and predicted phases of these elements, in the same method. Most of those were relaxed by a learned potential and then loosely by DFT, which in a few left the potential's cell as it was.", "In our tests the cohesive energies of 22 transition metals missed by 0.4 eV per atom on average, and a compound carries its elements' errors in proportion.", "The states at the Fermi level are averaged over about 0.1 eV.", "A label such as Ca1 counts that element's sites, in the structure's order.", "The formation energy is relative to fcc Ca, fcc Pd (ferromagnetic in r²SCAN, unlike the real metal; the moments lower that metal by about 10 meV per Pd atom) and black As (not its usual form).", "Our list of phases has no other structure of this formula, so none was compared."], "structure": {"cell": {"a": 16.87, "b": 4.018, "c": 10.067, "beta": 108.2}, "sites": [["Ca", "2a", 0, 0, 0], ["Ca", "4i", 0.1512, 0, 0.6954], ["Pd", "2d", 0, 0.5, 0.5], ["Pd", "4i", 0.047, 0, 0.3224], ["Pd", "4i", 0.2244, 0, 0.3906], ["Pd", "4i", 0.3186, 0, 0.0371], ["Pd", "4i", 0.3741, 0, 0.8014], ["As", "4i", 0.2005, 0, 0.1337], ["As", "4i", 0.3651, 0, 0.5479], ["As", "4i", 0.4595, 0, 0.2204]], "relaxed_in": "r²SCAN", "before_relaxation": {"source": "a calculated one from the Alexandria database", "space_group": "C2/m", "cell": {"a": 16.907, "b": 4.071, "c": 10.144, "beta": 108.18}, "sites": [["Ca", "2a", 0, 0, 0], ["Ca", "4i", 0.1524, 0, 0.6954], ["Pd", "2d", 0, 0.5, 0.5], ["Pd", "4i", 0.0447, 0, 0.3242], ["Pd", "4i", 0.2228, 0, 0.3903], ["Pd", "4i", 0.3182, 0, 0.0364], ["Pd", "4i", 0.3766, 0, 0.8028], ["As", "4i", 0.1992, 0, 0.1328], ["As", "4i", 0.3645, 0, 0.5485], ["As", "4i", 0.4593, 0, 0.2193]]}}, "values": {"formation_energy_eV_per_atom": -0.775, "energy_above_hull_meV_per_atom": 0, "cohesive_energy_eV_per_atom": 4.13, "band_gap_eV": 0.0, "states_at_fermi_level_per_eV_per_atom": 0.4, "unenhanced_sommerfeld_coefficient_mJ_per_K2_per_mol_of_atoms": 0.94, "density_g_per_cm3": 7.83, "volume_Å3_per_atom": 18.01, "magnetic_order": "none", "dimensions_of_bonding": 3, "is_polar": false, "nearest_neighbours_Å": {"Pd–As": 2.41, "Ca–As": 3.04, "Ca–Pd": 3.09}, "neighbours": {"Ca1": "6 Pd (2 at 3.09 and 4 at 3.15 Å) and 6 As (4 at 3.22 and 2 at 3.23 Å) [CaAs₆ octahedron, angles 77 to 103°]", "Ca2": "6 As (2 at 3.04, 2 at 3.11 and 2 at 3.25 Å) and 7 Pd at 3.21 to 3.36 Å [CaAs₆ trigonal prism]", "Pd1": "4 As (2 at 2.47 and 2 at 2.68 Å) and 4 Pd at 2.96 Å", "Pd2": "4 As (2 at 2.51 and 2 at 2.59 Å), 5 Pd (1 at 2.86, 2 at 2.90 and 2 at 2.96 Å) and 1 Ca at 3.09 Å", "Pd3": "4 As (1 at 2.41, 1 at 2.49 and 2 at 2.70 Å) and 5 Pd (1 at 2.86, 2 at 2.91 and 2 at 2.92 Å) [PdAs₄ tetrahedron, uneven bonds, angles 96 to 119°]", "Pd4": "4 As (1 at 2.47, 1 at 2.51 and 2 at 2.60 Å) and 3 Pd (1 at 2.81 and 2 at 2.98 Å) [PdAs₄ tetrahedron, angles 101 to 114°]", "Pd5": "4 As (1 at 2.51, 2 at 2.56 and 1 at 2.88 Å), 5 Pd (1 at 2.81, 2 at 2.90 and 2 at 2.92 Å) and 2 Ca at 3.15 Å", "As1": "6 Pd at 2.47 to 2.60 Å and 3 Ca (1 at 3.23 and 2 at 3.25 Å)", "As2": "7 Pd at 2.41 to 2.70 Å and 2 Ca at 3.11 Å", "As3": "5 Pd (3 at 2.51, 1 at 2.68 and 1 at 2.88 Å) and 4 Ca (2 at 3.04 and 2 at 3.22 Å)"}, "lowest_mixture_of_other_formulas": [{"formula": "Ca2Pd3As3", "space_group": "Immm", "share_of_atoms": 0.364, "formation_energy_eV_per_atom": -0.917, "structure_is_by_analogy": true}, {"formula": "CaPd4As2", "space_group": "P4_2/mnm", "share_of_atoms": 0.318, "formation_energy_eV_per_atom": -0.704, "structure_is_from": "Alexandria"}, {"formula": "Ca2Pd12As7", "space_group": "P-6", "share_of_atoms": 0.318, "formation_energy_eV_per_atom": -0.596, "structure_is_by_analogy": true}], "energy_above_that_mixture_meV_per_atom": -28}, "notes_on_the_results": {"notes": ["Through its 6 As, Ca1 shares edges with 4 Ca and 10 Pd, and corners with 8 Ca (Ca–As–Ca 139 to 152°) and 12 Pd. Through its 6 As, Ca2 shares faces with 2 Ca, edges with 1 Ca and 11 Pd, and corners with 4 Ca (Ca–As–Ca 139 to 152°) and 14 Pd. Through its 4 As, each Pd shares edges with 3 to 5 Ca and 3 to 7 Pd, and corners with 3 to 6 Ca and 6 to 13 Pd (Pd–As–Pd 96 to 144°).", "The relaxed crystal is itself among the listed phases, one from Alexandria.", "No lower state came from starting with parallel spins."]}, "run_times": {"relaxation_and_ground_state": ["The learned potential PET-MAD, first guess at the structure, which DFT may not use (18 atoms): 13 s on 4 vCPUs (AMD EPYC).", "r²SCAN single point, 4 runs (18 atoms): from 25 s (108 k-points, light settings) to 2.2 min (288 k-points) on 4 vCPUs (Intel Xeon), summing to 5.4 min.", "r²SCAN single point (18 atoms, 108 k-points, spin-polarised, light settings): 16 s on 16 vCPUs (Intel Xeon 6975P-C).", "r²SCAN relaxation (18 atoms, 120 k-points, 5 steps): 40 s on 4 vCPUs (AMD EPYC 9R45).", "r²SCAN relaxation (18 atoms, 288 k-points, 5 steps): 5 s on one H100 GPU.", "r²SCAN single point with band energies (18 atoms, 144 k-points, bands at 225 k-points): 62 s on 16 vCPUs (AMD EPYC).", "Together these used 46 vCPU-minutes and 5 s of an H100."]}}